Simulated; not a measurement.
{"formula": "Ba12Pd5Au", "space_group": "C2/m", "property": "Bader charges", "method": {"name": "r²SCAN+rVV10, with Bader's analysis of the density", "program": "our DFT code", "known_error": "In our tests on over 100 crystals, our DFT code's and VASP's mean charges of an element differed by 0.01 e in the median, and by about 0.3 e at most, in perchlorates, where our DFT code's match a calculation with all the electrons."}, "notes": ["Sites are numbered by element in the order of the structure's list, and are given only where an element's atoms differ by 0.05 e or more.", "A Bader charge is not an oxidation state: in a salt it's usually smaller, and in an alloy it also counts how the atoms share the space.", "Our own script averages the atoms' charges, and gives any maximum of the density on a bond between two like atoms of a non-metal or metalloid to those atoms.", "Electrons between the atoms, as in an electride, count as an atom's unless the density has a maximum there.", "The values leave out spin–orbit coupling."], "structure": {"cell": {"a": 7.943, "b": 13.759, "c": 15.242, "beta": 79.96}, "sites": [["Ba", "4i", 0.1964, 0, 0.3837], ["Ba", "4i", 0.3723, 0, 0.8845], ["Ba", "8j", 0.1286, 0.1666, 0.1134], ["Ba", "8j", 0.2102, 0.3288, 0.3836], ["Pd", "2a", 0, 0, 0], ["Pd", "4g", 0, 0.3341, 0], ["Pd", "4h", 0, 0.1667, 0.5], ["Au", "2d", 0, 0.5, 0.5]], "relaxed_in": "r²SCAN+rVV10", "starting_structure": "a calculated one from the Alexandria database"}, "values": {"mean_charges_e": {"Ba": 0.81, "Pd": -1.63, "Au": -1.57}, "charges_of_unlike_sites_e": {"Ba1": 0.78, "Ba2": 0.87, "Ba3": 0.83, "Ba4": 0.78}, "mean_basin_volumes_Å3": {"Ba": 46.5, "Pd": 42.9, "Au": 47.3}}, "ground_state": {"method": "r²SCAN+rVV10", "program": "our DFT code", "energy_above_hull_meV_per_atom": 5, "magnetic_order": "none"}, "run_times": {"this_property": ["Our DFT code, r²SCAN+rVV10 single point with Bader charges (18 atoms, 120 k-points): 37 s on 16 vCPUs (AMD EPYC)."]}}